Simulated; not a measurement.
{"formula": "HfZrIn2", "space_group": "Cmmm", "property": "relaxed structure and formation energy", "method": {"name": "r²SCAN", "program": "dft", "known_error": "On alloys and other crystals with few anions or none in our tests, it missed measured formation enthalpies by 0.05 eV per atom and volumes by 1.5% on average. Its competing phases and elements may have used any of our builds. Put on one zero, their energies agreed within 0.13 meV per atom in nine of ten, but about one magnetic run in fifty ended in another state."}, "notes": ["A learned potential took the relaxation's first steps, and DFT finished it. No distortion of lower symmetry was looked for, except any that an order of spins or orbitals brings, so the crystal may be unstable against one.", "The values with spin–orbit coupling rest on a further run, with no atom moved. All the others leave it out.", "The hull is built from a list of measured and predicted phases of these elements, in the same method. Most of those were relaxed by a learned potential and then loosely by DFT, which in a few left the potential's cell as it was.", "In our tests the cohesive energies of 22 transition metals missed by 0.4 eV per atom on average, and a compound carries its elements' errors in proportion.", "The states at the Fermi level are averaged over about 0.1 eV.", "The formation energy is relative to hcp Hf, ω-Zr (lower in r²SCAN than its usual form) and tetragonal In."], "caution": "Some of these results are doubtful; see the notes after them.", "values": {"formation_energy_eV_per_atom": -0.346, "energy_above_hull_meV_per_atom": 3, "cohesive_energy_eV_per_atom": 4.56, "band_gap_eV": 0.0, "states_at_fermi_level_per_eV_per_atom": 0.55, "unenhanced_sommerfeld_coefficient_mJ_per_K2_per_mol_of_atoms": 1.31, "density_g_per_cm3": 9.58, "volume_Å3_per_atom": 21.63, "magnetic_order": "none", "formation_energy_with_spin_orbit_eV_per_atom": -0.349, "band_gap_with_spin_orbit_eV": 0.0, "states_at_fermi_level_with_spin_orbit_per_eV_per_atom": 0.56, "dimensions_of_bonding": 3, "is_polar": false, "nearest_neighbours_Å": {"Hf–Zr": 3.12, "In–In": 3.12}, "neighbours": {"Hf": "2 Zr at 3.12 Å, 2 Hf at 3.12 Å and 8 In at 3.13 Å [cuboctahedron]", "Zr": "2 Hf at 3.12 Å, 2 Zr at 3.12 Å and 8 In at 3.13 Å [cuboctahedron]", "In": "4 In at 3.12 Å, 4 Hf at 3.13 Å and 4 Zr at 3.13 Å [cuboctahedron]"}, "lowest_mixture_of_other_formulas": [{"formula": "HfZr2In3", "space_group": "Cmmm", "share_of_atoms": 0.5, "formation_energy_eV_per_atom": -0.378, "structure_is_from": "Alexandria"}, {"formula": "Hf2ZrIn3", "space_group": "Cmmm", "share_of_atoms": 0.5, "formation_energy_eV_per_atom": -0.319, "structure_is_from": "Alexandria"}], "energy_above_that_mixture_meV_per_atom": 3}, "structure": {"cell": {"a": 6.243, "b": 8.874, "c": 3.124}, "sites": [["Hf", "2a", 0, 0, 0], ["Zr", "2b", 0.5, 0, 0], ["In", "4f", 0.25, 0.25, 0.5]], "relaxed_in": "r²SCAN", "before_relaxation": {"source": "a calculated one from the Alexandria database", "space_group": "Cmmm", "cell": {"a": 6.266, "b": 8.906, "c": 3.138}, "sites": [["Hf", "2a", 0, 0, 0], ["Zr", "2b", 0.5, 0, 0], ["In", "4f", 0.25, 0.25, 0.5]]}}, "notes_on_the_results": {"notes": ["Another structure of this formula, one from Alexandria in space group P4/mmm, lies 2 meV per atom below the crystal, which counts as a tie, and has nearly the same volume.", "No lower state came from starting with parallel or opposed spins."]}, "run_times": {"relaxation_and_ground_state": ["The learned potential PET-MAD, first guess at the structure, which DFT may not use (4 atoms): 10 s on 4 vCPUs (AMD EPYC).", "r²SCAN single point, 11 runs: from 7 s (4 atoms, 384 k-points, light settings) to 27 s (8 atoms, 192 k-points, spin-polarised, light settings) on 4 vCPUs, summing to 2.5 min.", "r²SCAN single point (8 atoms, 216 k-points, spin-polarised, light settings): 10 s on 16 vCPUs (AMD EPYC).", "r²SCAN relaxation (4 atoms, 432 k-points, 4 steps): 16 s on 4 vCPUs (AMD EPYC).", "r²SCAN relaxation (4 atoms, 2,448 k-points, 5 steps): 13 s on 16 vCPUs (AMD EPYC).", "r²SCAN single point with band energies (4 atoms, 540 k-points, bands at 403 k-points): 21 s on 4 vCPUs (AMD EPYC).", "r²SCAN single point with density of states (4 atoms, 1,458 k-points): 20 s on 4 vCPUs (AMD EPYC).", "r²SCAN+SOC single point with density of states (4 atoms, 1,458 k-points): 18 s on 16 vCPUs (AMD EPYC).", "Together these used 26 vCPU-minutes."]}}